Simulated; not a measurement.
{"formula": "Ba2MgBiSb", "space_group": "Cmc2_1", "property": "point defect", "of": {"defect": "Al on Mg's site"}, "method": {"name": "HSE06 supercell at one k-point, with the atoms held where r²SCAN+rVV10 left them after a search in PBEsol, and corrected for its size", "program": "VASP 6.6.1, with our DFT code for the band gap and the permittivities, and pydefect 0.10.1 for the correction"}, "notes": ["Charges from +1 to −1 were calculated, in a supercell of 50 atoms whose images lie 12.8 Å apart. There, at one mean-value k-point, away from Γ, VASP relaxed twelve defect structures with PBEsol, and then, with r²SCAN+rVV10, the best at each charge that the defect held. A relaxation stops, often at its first step in the second functional, once it is predicted to gain under 4 meV more in the first or 8 meV in the second, and that gain is counted. One that runs out of steps may have up to 50 meV left. The size correction (after Kumagai and Oba) uses a static permittivity of 15.3 to 15.9 by axis.", "Only the nearest neighbours are listed, so longer bonds may be left out.", "A shallow level's depth isn't the hybrid's own, since the model takes its mass and permittivity from the study in r²SCAN.", "The remaining notes are on the crystal's structure and ground state.", "The ground state's two gaps alone don't show whether spin–orbit coupling has inverted the bands.", "Without spin–orbit coupling, the gap in r²SCAN+rVV10 of a compound of Pb, Bi or Po can be far wider than the real one, as it is in PbTe and Bi₂Te₃.", "With spin–orbit coupling a gap in r²SCAN+rVV10 is usually too narrow, unless the bands are inverted, so it needn't be nearer the real one than the gap without."], "caution": "Some of these results are doubtful; see the notes after them.", "values": {"host_band_gap_eV": 1.19, "stable_charges": [1, 0], "transition_levels": [{"charges": "+1/0", "above_valence_band_eV": 1.18, "below_conduction_band_eV": 0.02, "kind": "shallow donor"}]}, "structure": {"cell": {"a": 4.957, "b": 18.597, "c": 8.423}, "sites": [["Ba", "4a", 0, 0.033, 0], ["Ba", "4a", 0, 0.2022, 0.3171], ["Mg", "4a", 0, 0.4085, 0.145], ["Bi", "4a", 0, 0.1693, 0.7258], ["Sb", "4a", 0, 0.44, 0.7946]], "relaxed_in": "r²SCAN+rVV10", "starting_structure": "a calculated one from the Open Quantum Materials Database"}, "ground_state": {"method": "r²SCAN+rVV10", "program": "our DFT code", "energy_above_hull_meV_per_atom": 5, "magnetic_order": "none"}, "notes_on_the_results": {"notes": ["VASP then ran HSE06 on three of the defect's structures and on the perfect cell, with the atoms held. Those are the states that were stable in r²SCAN or might become so, and the hybrid hasn't tested any other charge. The valence-band top is the perfect cell's highest level, moved by r²SCAN's step from its k-point to the true top, and the gap of 1.2 eV is HSE06's by our DFT code. These values leave out spin–orbit coupling, which narrows the ground state's gap by 0.30 eV.", "As the Fermi level rises through the gap, the defect's charge goes from +1 to 0. (+1/0) is shallow: no deeper state of its electron was found, and a hydrogen-like model with a calculated band mass of 0.35 free-electron masses binds it by roughly 0.019 eV. No negative state was found to be stable in the gap (though the crossing (+1/−1) lies only 0.09 eV inside the conduction band).", "Counting from the valence-band top, the study from r²SCAN+rVV10's energies, in the same gap, has (+1/0) shallow, about 0.019 eV from the conduction-band bottom by a hydrogen-like model.", "At a charge of +1, it has 2 Bi at 2.85 Å and 2 Sb at 2.85 to 2.90 Å, where Mg had 2 Bi at 2.95 Å and 2 Sb at 3.01 to 3.09 Å.", "Another form of this crystal is 1 meV per atom lower, so this one may be unstable to a distortion that this supercell can't hold."], "on_the_method": {"known_error": "Twenty donors' levels were 0.13 eV from measured ones on average, but the eight deeper than 0.1 eV were 0.3 off and the worst 1.2."}}, "run_times": {"this_property": ["Our DFT code, r²SCAN single point, 2 runs (10 atoms): 15 s (24 k-points) and 37 s (144 k-points) on 4 vCPUs (AMD EPYC).", "Our DFT code, r²SCAN single point with band energies, 2 runs (10 atoms, 24 k-points): 18 s (bands at 9 k-points) and 37 s (bands at 47 k-points) on 4 vCPUs (AMD EPYC).", "Our DFT code, HSE06 single point with band energies (10 atoms, 48 k-points, bands at 2 k-points): 1.8 min on 32 vCPUs (AMD EPYC).", "Our DFT code, r²SCAN single point with band energies (10 atoms, 48 k-points, bands at 4 k-points): 18 s on 4 vCPUs (AMD EPYC).", "Our DFT code, r²SCAN DFPT Γ-point phonons, permittivity and Born charges with their ground state (10 atoms, 60 k-points, 225-point k-mesh for the density and further k-points of its own for the field's response): 2.5 min on 16 vCPUs (AMD EPYC).", "pydefect, finite-size charge corrections, 13 runs: 1 to 2 s each on 4 vCPUs (AMD EPYC), summing to 22 s.", "Its runs, timed or not, include those on the perfect crystal, and the semilocal search for the defect's structures."]}}